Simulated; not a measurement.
{"formula": "NaInSi2O6", "space_group": "C2/c", "property": "orbital make-up of the electronic states", "method": {"name": "r²SCAN, with Löwdin's projections of the states", "program": "our DFT code", "known_error": "In our tests on 61 crystals, our DFT code and VASP agreed within 0.05 eV on a centre and 1 point on a share nine times in ten, but another choice of orbitals often changes a share by 10 to 60% of itself, and typically moves a centre by 0.1 eV, or by 0.3 for an early metal's d and 0.7 for a metal's p."}, "notes": ["Our DFT code projects the states on free atoms' orbitals, made orthogonal by Löwdin's method, and our own script averages over energy, so counts and shares are approximate.", "A shell's centre is the mean energy of the middle 80% of its filled states, over all its element's atoms, and its marks are the means around their 10% and 90% points. Its count includes its share of the bonds, so a formally empty shell has one too.", "What a shell has below the lowest energy that is counted, as in the 2s bands of N, O and F, is left out, so its count can be short.", "Energies are from the valence-band top, and states are counted down to −12 eV, or −17 for In 5s. A shell may have gaps between its marks, so its centre is a mean and needn't be a level. Weight in a distant band can pull a mark far out, and the centre too.", "The shares of the highest filled and the lowest empty state are means over any states that are degenerate with them. Those within 0.3 eV can differ, since a flatter band nearby can outweigh that state.", "These states are calculated without spin–orbit coupling, which would split In 5p.", "The remaining notes are on the crystal's structure and ground state.", "The gap in r²SCAN is typically 20 to 30% too narrow, by our tests."], "caution": "Some of these results are doubtful; see the notes after them.", "structure": {"cell": {"a": 9.934, "b": 9.136, "c": 5.382, "beta": 107.46}, "sites": [["Na", "4e", 0, 0.198, 0.25], ["In", "4e", 0, 0.605, 0.25], ["Si", "8f", 0.208, 0.0864, 0.7497], ["O", "8f", 0.1198, 0.4196, 0.1538], ["O", "8f", 0.1425, 0.2455, 0.6792], ["O", "8f", 0.1509, 0.011, 0.9783]], "relaxed_in": "r²SCAN", "starting_structure": "a calculated one from the Materials Project"}, "values": {"filled_shells": {"In 5s": {"electrons_per_atom": 0.5, "centre_eV": -5.36, "lower_mark_eV": -6.8, "upper_mark_eV": -2.9}, "In 5p": {"electrons_per_atom": 0.7, "centre_eV": -3.59, "lower_mark_eV": -5.4, "upper_mark_eV": -1.5}, "Si 3p": {"electrons_per_atom": 0.9, "centre_eV": -4.26, "lower_mark_eV": -6.7, "upper_mark_eV": -1.6}, "O 2p": {"electrons_per_atom": 5.1, "centre_eV": -2.43, "lower_mark_eV": -5.9, "upper_mark_eV": -0.5}}, "shares_within_0.3_eV_of_the_valence_band_top_percent": {"O 2p": 97, "Si 3p": 1, "the rest": 2}, "shares_within_0.3_eV_of_the_conduction_band_bottom_percent": {"In 5s": 31, "O 2p": 7, "Si 3p": 2, "In 5p": 1, "the rest": 59}, "shares_of_the_highest_filled_state_percent": {"O 2p": 97, "the rest": 2}, "shares_of_the_lowest_empty_state_percent": {"In 5s": 31, "O 2p": 5, "Si 3p": 1, "the rest": 63}}, "ground_state": {"method": "r²SCAN", "program": "our DFT code", "energy_above_hull_meV_per_atom": 0, "magnetic_order": "none"}, "notes_on_the_results": {"notes": ["The rest of the states lies in shells that aren't named, such as most elements' outer s, or in no orbital, as between the atoms. At the conduction-band bottom it is so large that the named shells are a poor description. Most metals' empty p shells aren't projected on, so their neighbours' counts and shares take in part of that weight."]}, "run_times": {"this_property": ["Our DFT code, r²SCAN single point with density of states (20 atoms, 80 k-points, 891-point k-mesh for the density of states): 27 s on 16 vCPUs (AMD EPYC)."]}}